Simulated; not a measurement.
{"formula": "CuInMo2O8", "space_group": "C2/c", "property": "band gap", "method": {"name": "HSE06, without phonons or spin–orbit coupling, but for the values that name the coupling", "program": "dft", "known_error": "In our tests on nine compounds of Cu with an early transition metal, HSE06 was usually too wide, by 0.3 eV on average, and in two such oxides of Ag it was within 0.25."}, "notes": ["HSE06's band edges were sought on its k-mesh, at points where the ground state's bands lie at or near their edges, and where its own levels pointed to a narrower gap. So a place that symmetry doesn't fix is usually taken from those bands, and is only rough.", "Coordinates of k are in the reciprocal axes of the conventional cell."], "structure": {"cell": {"a": 9.552, "b": 11.612, "c": 4.94, "beta": 91.05}, "sites": [["Cu", "4e", 0, 0.1559, 0.25], ["In", "4e", 0, 0.6571, 0.25], ["Mo", "8f", 0.2398, 0.0915, 0.7515], ["O", "8f", 0.1175, 0.1883, 0.5927], ["O", "8f", 0.1299, 0.3152, 0.1018], ["O", "8f", 0.1456, 0.4489, 0.5556], ["O", "8f", 0.1397, 0.0518, 0.0567]], "relaxed_in": "r²SCAN", "starting_structure": "a measured one from the Crystallography Open Database"}, "values": {"band_gap_eV": 1.2, "gap_type": "indirect", "valence_top_at": "near k = (0.67, 0, −0.5)", "conduction_bottom_at": "near k = (0.01, 1, 0.16)", "least_direct_gap_eV": 1.3, "least_direct_gap_at": "near k = (0.71, 0, 0.32)", "band_gap_with_spin_orbit_eV": 1.19}, "ground_state": {"method": "r²SCAN", "program": "dft", "energy_above_hull_meV_per_atom": 0, "band_gap_eV": 0.54, "magnetic_order": "none"}, "notes_on_the_results": {"notes": ["The gap with spin–orbit coupling is HSE06's, less the 0.01 eV that the coupling takes from the gap in r²SCAN on this structure."]}, "run_times": {"this_property": ["HSE06 single point with band energies (24 atoms, 54 k-points, bands at 4 k-points): 44 s on 16 vCPUs (AMD EPYC).", "r²SCAN+SOC single point with band energies (24 atoms, 54 k-points, with a search for the band edges over many further k-points): 32 s on 16 vCPUs (AMD EPYC).", "Together these used 20 vCPU-minutes.", "Of these, the runs added for a study of the band edges with spin–orbit coupling (methods run: r²SCAN+SOC) used 8.5 vCPU-minutes.", "A calculation may also rest on runs that weren't added for it."]}}